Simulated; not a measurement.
{"formula": "Sr2GaAlSe5", "space_group": "Cmc2_1", "property": "point defect", "of": {"defect": "Sr vacancy", "site": ["Sr", "4a", 0, 0.1156, 0]}, "method": {"name": "r²SCAN+rVV10 supercell at one k-point, searched from several starting structures in PBEsol, corrected for its size, and set against HSE06's band edges", "program": "VASP 6.6.1, with our DFT code for the band edges and the permittivity, and pydefect 0.10.1 for the correction"}, "notes": ["Charges from +2 to −2 were calculated, in a supercell of 54 atoms whose images lie 11.0 Å apart. There, at one mean-value k-point, away from Γ, VASP relaxed 44 defect structures with PBEsol, and then, with r²SCAN+rVV10, the best at each charge that the defect held. A relaxation stops, often at its first step in the second functional, once it is predicted to gain under 4 meV more in the first or 8 meV in the second, and that gain is counted. One that runs out of steps may have up to 50 meV left. The size correction (after Kumagai and Oba) uses a static permittivity of 12.5 to 16.3 by axis. Of two sites it is on the one that is lowest at a charge of −2, by 0.19 eV in PBEsol. Its other charges were started only there, and on another site its levels may differ.", "Only the nearest neighbours are listed, so longer bonds may be left out.", "The remaining notes are on the crystal's structure and ground state.", "The gap in r²SCAN+rVV10 is typically 20 to 30% too narrow, by our tests."], "caution": "Some of these results are doubtful; see the notes after them.", "structure": {"cell": {"a": 3.889, "b": 18.713, "c": 12.404}, "sites": [["Sr", "4a", 0, 0.1156, 0], ["Sr", "4a", 0, 0.1231, 0.3794], ["Ga", "4a", 0, 0.4371, 0.2329], ["Al", "4a", 0, 0.2265, 0.6575], ["Se", "4a", 0, 0.0429, 0.6222], ["Se", "4a", 0, 0.2835, 0.0216], ["Se", "4a", 0, 0.3114, 0.2926], ["Se", "4a", 0, 0.3525, 0.687], ["Se", "4a", 0, 0.4956, 0.4007]], "relaxed_in": "r²SCAN+rVV10", "starting_structure": "a calculated one from the Alexandria database"}, "values": {"stable_charges": null, "transition_levels": null, "formation_energy_with_fermi_level_at_valence_band_top_eV": null, "formation_energy_with_fermi_level_in_mid_gap_eV": null}, "ground_state": {"method": "r²SCAN+rVV10", "program": "our DFT code", "energy_above_hull_meV_per_atom": 67, "magnetic_order": "none"}, "notes_on_the_results": {"notes": ["The band edges are HSE06's, by our DFT code, 2.3 eV apart. Aligned by the mean electrostatic potential, HSE06's valence-band top lies 0.32 eV below r²SCAN+rVV10's, and its conduction-band bottom 0.17 eV above r²SCAN+rVV10's, whose gap is 1.77 eV with the supercell's settings. Unless it is said below, a deep level stays put while those edges move, so its depth changes by that edge's shift.", "The defect's levels aren't settled, since at a charge of +2 the whole cell rearranged. Started from the same rearrangement, the perfect supercell gains nothing that matters in PBEsol, so the rearrangement is the defect's own, and reaches too far for this cell.", "The study goes on without counting those runs of the defect, so none of the numbers below is settled. As the Fermi level rises through the gap, the defect's charge goes from +2 to 0, then −1, then −2. (+2/0) lies 0.26 eV above the valence-band top and 2.00 eV below the conduction-band bottom. It takes more than one electron at once, and there the charge +1 lies at most 0.26 eV higher (which is what a free hole adds to the charge of 0), so the size of any negative U isn't known. (0/−1) isn't settled: it comes out 0.48 eV above the valence-band top and 1.79 eV below the conduction-band bottom, but would move towards the trapped hole's level by as much as that one is too deep. The crossing (0/−2) doesn't depend on that, and lies 0.65 eV above the valence-band top. (−1/−2) lies 0.82 eV above the valence-band top and 1.44 eV below the conduction-band bottom: its hole traps itself on a pair of Se that were 3.76 Å apart. That comes from the closed shell's own orbital, counted from the band edge, which avoids the self-interaction that spreads such a carrier. This level moves with that edge, so HSE06's shift is no part of its depth.", "At a charge of −2, its 8 nearest Se (at first 3.08 to 3.50 Å away) move by up to 0.5 Å outwards. At a charge of 0, its 8 nearest Se (at first 3.08 to 3.50 Å away) move by up to 0.6 Å outwards and 0.6 Å inwards, and two Se have formed a bond of 2.49 Å. At a charge of +2, one Se atom nearby moves 3.2 Å, into the empty site, and then has 2 Se at 2.41 Å. At a charge of −1 the defect has the trapped hole. It is shared by two Se, which close from 3.76 to 3.31 Å and hold 43% and 39% of its orbital.", "Formation energy, not settled: 0.60 eV with the Fermi level in mid-gap (1.04 eV at the valence-band top and −1.67 eV at the conduction-band bottom), under the conditions of growth that favour the defect most, with a chemical potential, counted from the element at 0 K, of −4.78 eV for Sr, in equilibrium with elemental Se and solid SrSe from the Materials Project. Under the conditions that favour it least, it costs 1.16 eV more. Where the energy is below zero, the defect would form until it had moved the Fermi level. These energies put the crystal 67 meV per atom above its competing phases of other formulas, so it is taken as level with them, which narrows the chemical potentials' range or fixes them.", "At a charge of −1 the defect can capture an electron from the conduction-band bottom, which frees 1.44 eV. Its luminescence isn't settled, since its levels aren't, so these numbers are only for information. The atoms then move, by 4.2 amu^½ Å in mass-weighted distance, and give 0.62 eV to phonons, so the emission peaks at 0.82 eV. Of that relaxation, 0.15 eV is the correction for the cell's size, mostly for the ions' polarisation beyond it. The motion and its forces are only those within the cell. By the forces that set off that motion, the phonons' mean energy is 23 meV, and so the Huang–Rhys factor is 27. That makes the band 0.28 eV wide at half its height in the cold, and 0.44 eV at 300 K. The two states' parabolas cross 0.27 eV up, which is the classical barrier to capture without light. Any error in HSE06's gap passes into these energies.", "At a charge of +2 and 0 at least one starting structure didn't settle, or rearranged the whole cell, and is left out. At a charge of 0 or above, the vacancy's holes can bond the anions around it in many ways. So further starting structures brought those anions together, or moved one towards the empty site. The most promising new structures, if any, were also relaxed in r²SCAN+rVV10, and count where it finds them clearly lower. A still lower one isn't ruled out. That near the valence-band top, and at so high a charge, (+2/0) may not lie in the gap at all, given the error of the correction for the cell's size.", "These further numbers aren't settled. Another state at a charge of +2 isn't counted, since the whole cell rearranged. If it is counted, then by r²SCAN+rVV10's own states, at +2, +1, 0, −1 and −2, without the trapped one, (+2/0) lies 0.54 eV above the valence-band top."], "on_the_method": {"known_error": "This sort of defect wasn't checked systematically, but donors' levels deeper than 0.1 eV were 0.4 eV from measured ones on average, and anion vacancies' 0.6 eV; formation energies were 0.5 eV off for Schottky and Frenkel pairs, nearly all in halides, and a like calculation of neutral oxygen vacancies was 0.8 eV off."}}, "run_times": {"this_property": ["Our DFT code, r²SCAN single point, 2 runs (18 atoms): 13 s (20 k-points) and 39 s (80 k-points) on 4 vCPUs (AMD EPYC).", "Our DFT code, r²SCAN single point with band energies (18 atoms, 20 k-points, bands at 48 k-points): 17 s on 16 vCPUs (AMD EPYC).", "Our DFT code, r²SCAN single point with band energies, 2 runs (18 atoms): 20 s (20 k-points, bands at 8 k-points) and 31 s (81 k-points, bands at 4 k-points) on 4 vCPUs (AMD EPYC).", "Our DFT code, HSE06 single point with band energies (18 atoms, 20 k-points, bands at 1 k-point): 3.3 min on 16 vCPUs (AMD EPYC).", "Our DFT code, r²SCAN DFPT Γ-point phonons, permittivity and Born charges with their ground state (18 atoms, 40 k-points, further k-points of its own for the field's response): 2.8 min on 16 vCPUs (AMD EPYC).", "pydefect, finite-size charge corrections, 44 runs: 2 to 6 s each on 4 vCPUs, summing to 2.0 min.", "Its runs, timed or not, include those on the perfect crystal, and any on an element, but not those behind its hull of competing phases."]}}